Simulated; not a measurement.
{"formula": "ScNi2In", "space_group": "Fm-3m", "property": "Bader charges", "method": {"name": "r²SCAN, with Bader's analysis of the density", "program": "our DFT code", "known_error": "In our tests on over 100 crystals, our DFT code's and VASP's mean charges of an element differed by 0.01 e in the median, and by about 0.3 e at most, in perchlorates, where our DFT code's match a calculation with all the electrons."}, "notes": ["A Bader charge is not an oxidation state: in a salt it's usually smaller, and in an alloy it also counts how the atoms share the space.", "Our own script averages the atoms' charges, and gives any maximum of the density on a bond between two like atoms of a non-metal or metalloid to those atoms.", "Electrons between the atoms, as in an electride, count as an atom's unless the density has a maximum there."], "values": {"mean_charges_e": {"Sc": 1.53, "Ni": -0.76, "In": -0.01}, "mean_basin_volumes_Å3": {"Sc": 10.3, "Ni": 15.9, "In": 18.1}}, "structure": {"cell": {"a": 6.221}, "sites": [["Sc", "4a", 0, 0, 0], ["Ni", "8c", 0.25, 0.25, 0.25], ["In", "4b", 0.5, 0.5, 0.5]], "relaxed_in": "r²SCAN", "starting_structure": "a calculated one from the Materials Project"}, "ground_state": {"method": "r²SCAN", "program": "our DFT code", "energy_above_hull_meV_per_atom": 7, "magnetic_order": "none"}, "run_times": {"this_property": ["Our DFT code, r²SCAN single point with Bader charges (4 atoms, 15×15×15 k-mesh): 14 s on 4 vCPUs (AMD EPYC)."]}}